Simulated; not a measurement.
{"formula": "C16H16Br2O4S2", "space_group": "C2/c", "property": "effective masses", "method": {"name": "r²SCAN+rVV10 without spin–orbit coupling or phonons, as the bare bands' conductivity masses, averaged over each edge's carriers at 300 K", "program": "The DFT code and BoltzTraP2 26.3.1"}, "notes": ["A carrier's mass is the harmonic mean over directions.", "The distance to the next band is the least at one k-point, among the states within 0.1 eV of the edge.", "Coordinates of k are in the reciprocal axes of the conventional cell.", "The remaining notes are on the crystal's structure and ground state.", "In a crystal of molecules, the gap in r²SCAN+rVV10 was typically 35 to 45% narrower than by G₀W₀ in our tests."], "values": {"electron_mass_mₑ": 9.7, "electron_masses_by_direction_mₑ": {"along b": 5.3, "at 5° from [101]": 10, "at 12° from [10−1]": 49}, "electron_density_of_states_mass_mₑ": 12, "effective_density_of_conduction_states_at_300_K_per_cm3": 1.1e+21, "conduction_bottom_at": "near k = (0.92, 0.37, 0.08)", "distance_to_the_next_conduction_band_eV": 0.0, "hole_mass_mₑ": 4.0, "hole_masses_by_direction_mₑ": {"at 19° from a": 1.7, "at 19° from the normal to the ab plane": 11, "along b": 13}, "hole_density_of_states_mass_mₑ": 7.1, "effective_density_of_valence_states_at_300_K_per_cm3": 4.7e+20, "valence_top_at": "near k = (0, 0.26, 0)", "distance_to_the_next_valence_band_eV": 0.0}, "structure": {"cell": {"a": 18.95, "b": 5.696, "c": 16.794, "beta": 112.11}, "sites": [["C", "8f", 0.0389, 0.048, 0.3832], ["C", "8f", 0.0609, 0.1747, 0.9369], ["C", "8f", 0.1368, 0.306, 0.7026], ["C", "8f", 0.1545, 0.127, 0.5779], ["C", "8f", 0.1589, 0.0756, 0.4914], ["C", "8f", 0.1706, 0.09, 0.7218], ["C", "8f", 0.1809, 0.011, 0.1498], ["C", "8f", 0.2366, 0.1245, 0.4886], ["H", "8f", 0.0148, 0.1246, 0.1197], ["H", "8f", 0.0367, 0.0183, 0.3179], ["H", "8f", 0.0397, 0.1738, 0.9892], ["H", "8f", 0.0439, 0.3366, 0.9002], ["H", "8f", 0.1866, 0.007, 0.784], ["H", "8f", 0.2066, 0.1809, 0.1507], ["H", "8f", 0.2231, 0.4995, 0.468], ["H", "8f", 0.2321, 0.0823, 0.4233], ["O", "8f", 0.1006, 0.2071, 0.4263], ["O", "8f", 0.142, 0.1628, 0.9706], ["S", "8f", 0.1172, 0.3861, 0.5978], ["Br", "8f", 0.1132, 0.5039, 0.7782]], "relaxed_in": "r²SCAN+rVV10", "starting_structure": "a measured one from the Crystallography Open Database"}, "ground_state": {"method": "r²SCAN+rVV10", "program": "dft", "energy_above_hull_meV_per_atom": 267, "magnetic_order": "none"}, "notes_on_the_results": {"on_the_method": {"known_error": "We have no test on crystals of molecules or on bands as narrow as its electrons' and holes', whose masses depend strongly on the functional, and whose real carriers often hop as small polarons."}}, "run_times": {"this_property": ["r²SCAN+rVV10 single point with band energies, 6 runs (80 atoms, 16 k-points): from 11 s (bands at 2 k-points) to 2.0 min (bands at 320 k-points) on 16 vCPUs, summing to 4.9 min.", "BoltzTraP2, band interpolation and Boltzmann transport (80 atoms, 8 bands, 444 irreducible k-points): 3 s on 4 vCPUs (Intel Xeon).", "Together these used 79 vCPU-minutes."]}}